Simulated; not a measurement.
{"formula": "FeSO4", "space_group": "Cmcm", "property": "surface energy and band edges", "of": {"face": "(1 1 0)", "termination": "O, with S at 1.50 Å and 2 O at 1.94 Å beneath it as cut"}, "method": {"name": "r²SCAN+U (U = 2.5 eV on Fe) on a slab", "program": "dft", "known_error": "Magnets with a gap are untested, and on ten faces of other crystals ionisation energies were on average 0.8 eV too low in r²SCAN and 0.4 eV off in HSE06, and up to 1.7 and 1.1 too low. No slab in those tests had a U."}, "notes": ["Those differ slightly, which adds to the error of any difference between the runs, and can by itself fail a check.", "The slab was started in the crystal's magnetic order, and no other was tried at the face.", "The band edges are the crystal's own, and leave out the face's states in the gap.", "The moments are sizes, for each element's outermost atoms, however deep those lie. Each is within a sphere whose radius is about 0.4 of its atom's shortest bond, so a change in that bond at the face changes the value by that alone.", "The cut isn't flat, but goes round some atoms.", "The cut breaks 12.6 Fe–O (2.20 Å) bonds per nm², for the two new faces together.", "In the slab's middle, the orbitals that have a U started from the crystal's own filling. Near its faces they went on from a thinner slab's, which had started from that too. The free atoms were slightly shaken. The outer ions' other fillings weren't searched, and one may lie lower.", "The slab is bare and stoichiometric. A learned potential (PET-OMat) chose its cut and starting positions, from which r²SCAN+U relaxed it, with its middle held. A reconstruction may have been missed.", "The remaining notes are on the crystal's structure and ground state.", "In our tests on oxides, the gap in r²SCAN with a U missed measured ones by 0.5 eV on average, and was about as often too wide as too narrow.", "r²SCAN+U can choose the wrong magnetic order, or give one to a crystal that really has none."], "structure": {"cell": {"a": 5.274, "b": 8.015, "c": 6.606}, "sites": [["Fe", "4a", 0, 0, 0], ["S", "4c", 0, 0.349, 0.25], ["O", "8f", 0, 0.2483, 0.0651], ["O", "8g", 0.2312, 0.4571, 0.25]], "relaxed_in": "r²SCAN+U (U = 2.5 eV on Fe)", "starting_structure": "a calculated one from the Materials Project", "slab": {"atoms": 120, "thickness_A": 22.0, "surface_cell": {"a": 6.61, "b": 9.59, "gamma": 90.0}}}, "values": {"surface_energy_J_per_m2": 0.72, "ionisation_energy_eV": 8.41, "electron_affinity_eV": 5.13, "gap_at_face_eV": 3.14, "filled_surface_states_above_valence_top_eV": 0.13, "tensile_surface_stress_averaged_over_directions_N_per_m": 0.4, "outer_atoms_move_out_from_slab_middle_A": {"O": -0.05}, "moment_within_spheres_of_topmost_atoms_μB": {"Fe": 3.36}, "their_moment_within_spheres_in_the_crystal_μB": {"Fe": 3.46}}, "ground_state": {"method": "r²SCAN+U", "program": "dft", "energy_above_hull_meV_per_atom": 0, "magnetic_order": "antiferromagnetic"}, "notes_on_the_results": {"notes": ["A calculation of the band edges in HSE06 failed.", "Another cut of this face gives 0.74 J/m²."]}, "run_times": {"this_property": ["The learned potential PET-OMat, first guess at the structure, which DFT may not use (24 atoms): 10 s on 4 vCPUs (Intel Xeon).", "The learned potential PET-OMat, screening and relaxations of candidate slabs, 4 runs: from 1.7 min (at most 96 atoms, 1 face) to 6.0 min (at most 200 atoms, 4 faces) on 16 vCPUs (Intel Xeon), summing to 15 min.", "r²SCAN+U relaxation in a fixed cell, 12 runs (spin-polarised): from 53 s (24 atoms, 72 k-points, 6 steps) to 10 min (96 atoms, 4 k-points, cell with vacuum, 8 steps) on 16 vCPUs (AMD EPYC), summing to 57 min.", "r²SCAN+U single point (24 atoms, 60 k-points, spin-polarised): 33 s on 4 vCPUs (AMD EPYC).", "r²SCAN+U single point, 16 runs (spin-polarised): from 11 s (24 atoms, 72 k-points) to 4.9 min (144 atoms, 6 k-points, cell with vacuum) on 16 vCPUs (AMD EPYC), summing to 33 min.", "r²SCAN+U single point with band energies, 5 runs (spin-polarised, cell with vacuum): from 6.2 min (144 atoms, 6 k-points, bands at 17 k-points) to 8.4 min (144 atoms, 6 k-points, bands at 14 k-points) on 16 vCPUs (AMD EPYC), summing to 36 min.", "r²SCAN+U single point with band energies, 2 runs (24 atoms, bands at 1 k-point, spin-polarised): 15 s (24 k-points) and 17 s (36 k-points) on 4 vCPUs (AMD EPYC).", "r²SCAN+U relaxation in a fixed cell (96 atoms, 4 k-points, spin-polarised, cell with vacuum, 5 steps): 39 min on 16 vCPUs (AMD EPYC).", "HSE06 single point with band energies (24 atoms, 24 k-points, bands at 1 k-point, spin-polarised): 55 s on 16 vCPUs (AMD EPYC).", "HSE06 single point, with its SCF unconverged, 3 runs (96 atoms, 4 k-points, spin-polarised, cell with vacuum): 24 to 39 min each on 32 vCPUs (AMD EPYC), summing to 88 min.", "HSE06 single point, with its SCF unconverged, 2 runs (72 atoms, 4 k-points, spin-polarised, cell with vacuum): 18 to 20 min each on 16 vCPUs (AMD EPYC).", "HSE06 single point, unfinished (96 atoms, 4 k-points, spin-polarised, cell with vacuum): 5.0 h on 32 vCPUs (AMD EPYC).", "HSE06 single point, unfinished, 2 runs (72 atoms, 4 k-points, spin-polarised, cell with vacuum): 5.0 h each on 16 vCPUs (AMD EPYC).", "Together these used 426 vCPU-hours.", "These runs were for 5 cuts of its faces together."]}}